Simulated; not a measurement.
{"fragment": "SiH2OCH(CH2N(CH3)2)(CH3)", "formula": "SiC5H14NO", "face": "Ni(111)", "about": "Part of a network of reactions for the thermal atomic layer deposition of Ni on itself. The slab was cut from the crystal at rev-vdW-DF2's lattice (a = 3.497 Å), and is 6.1 Å thick, with its lowest 50% of atoms held. It's a magnet in rev-vdW-DF2, with up to 0.7 μB on an atom, and the learned potentials that proposed its structures take no spin. In rev-vdW-DF2's tests of this slab with Cl, CO and an adatom, a finer k-mesh than the energies' moved an energy of adsorption by up to 0.01 eV (0.8%), a wider cell (where the site was the same) by 0.007 eV (0.4%), and more held layers by 0.01 eV (0.6%), where the percentages are of those energies' mean size. r²SCAN+rVV10 makes the clean slab a stronger magnet than rev-vdW-DF2 does (0.81 μB an atom against 0.65), and can stand apart on it: counted from CH₄ and H₂, it puts a C atom 0.48 eV higher, against at most 0.13 on the pure metals without spin.", "method": "Plane-wave PAW DFT. rev-vdW-DF2 made the structures and vibrations, from starts that learned potentials proposed, and r²SCAN+rVV10, optB88-vdW and RPBE are single points on those structures. optB88-vdW is close kin to rev-vdW-DF2, so their agreement shows little, and RPBE has no dispersion, so it binds large fragments too weakly. A star marks what is adsorbed. Each fragment is alone in its cell on a clean face, where a film that grows is crowded and rough. Energies are electronic, with no zero-point energy unless they say so. The slab is Ni64, with its lowest 32 atoms held, in a cell of 0.85 nm² by 25 Å, with a dipole correction. Its k-mesh is 2×2 shifted for structures and 3×3 shifted for energies, which are extrapolated from a Gaussian smearing of 0.2 eV. Each energy had a search for lower electronic states. rev-vdW-DF2's also tested for a magnet, and the other methods have spin only where it found one. Free molecules and solids were relaxed in rev-vdW-DF2 too, in cells and meshes of their own, and each method has one cutoff for them and the slab. Atoms count as bonded within 1.22 times the sum of their covalent radii plus 0.1 Å, and hollows of different stacking aren't told apart. Wavenumbers are with the slab held still, so by the reduced mass the stretch of a bond to one of its atoms is too low, by up to about half where that atom is much the lighter.", "search": "The learned potential PET-MAD relaxed 112 starts, which were made by docking it at random sites. It then tried 96 changes to the lowest. Another learned potential relaxed 144 more starts. DFT relaxed 5 of the proposed structures.", "known_errors": ["Against 9 binding energies of H, O and small molecules on Ru, Rh and Ir, derived from measurements, the mean absolute error was 0.33 eV (29% of the mean size) in rev-vdW-DF2, 0.49 (43%) in r²SCAN+rVV10, 0.33 (29%) in optB88-vdW and 0.29 (25%) in RPBE. In rev-vdW-DF2, all of them were too strong. RPBE's error is mostly that of NH₃ and two alkanes, which it binds too weakly or not at all. In rev-vdW-DF2, 7 differences between them of over 0.2 eV (0.61 on average) were 25% off, and 100% had the right sign. So rev-vdW-DF2 missed our pass mark (0.2 eV and 25%, with differences under 50% off and 85% right in sign). Trends between faces are barely tested. No measured case had a halogen, a precursor or a large ligand, or was on Mo or a compound.", "A random 75 early fragments were searched again, about three times as hard and from another seed. In rev-vdW-DF2 that found a state over 0.1 eV lower (3% of a mean formation energy) in 6 of them, by at most 0.8 eV. The larger ones among them had had about 50 to 65 starts on PET-MAD, where later ones have 112."], "first_starts_that_became_something_else_on_PET-MAD": {"SiHOCH(CH2N(CH3)2)(CH3)* + H*": 35, "SiOCH(CH2N(CH3)2)(CH3)* + 2 H*": 24, "cyclo[CH(CH3)CH2N(CH3)2SiO]* + 2 H*": 2, "cyclo[CH(CH3)CH2N(CH3)2SiHO]* + H*": 1}, "formation_energy_eV": {"reaction": "5 CH4(g) + NH3(g) + H2O(g) + SiH4(g) → SiH2OCH(CH2N(CH3)2)(CH3)* + 7.5 H2(g)", "rev-vdW-DF2": 1.54, "r²SCAN+rVV10": 1.71, "optB88-vdW": 1.51, "RPBE": 4.73, "range": "3.22 eV, 136% of their mean size (0.20 eV without RPBE)", "signs": "agree"}, "in_rev-vdW-DF2": {"bonded": "N to 1 Ni; Si to 3 Ni; H to 1 Ni (×2)", "bonds_to_the_slab_Å": {"N10–Ni(s)": [2.23], "Si20–Ni(s)": [2.17, 2.19, 2.2], "H21–Ni(s)": [1.59], "H22–Ni(s)": [1.57]}, "own_bonds_Å": {"C1–C5": 1.52, "C5–C7": 1.54, "C7–N10": 1.49, "N10–C11": 1.48, "N10–C15": 1.48, "C5–O19": 1.45, "O19–Si20": 1.65, "Si20–H21": 1.72, "Si20–H22": 1.74}, "bader_charge_e": 0.32, "bader_charges_e": {"C1": 0.04, "C5": 0.46, "C7": 0.29, "N10": -0.91, "C11": 0.28, "C15": 0.28, "O19": -1.33, "Si20": 1.93}, "work_function_eV": {"clean": 5.33, "with_it": 3.88}, "d_band_centre_of_the_bonded_atoms_when_clean_eV": -1.46, "moment_of_the_cell_μB": {"clean": 41.45, "with_it": 39.98}, "largest_move_of_a_slab_atom_Å": 0.34, "wavenumbers_cm-1": "60 65 84 114 121 160 198 224 229 261 270 294 309 332 342 369 379 424 453 471 479 507 765 825 834 888 896 902 960 982 1000 1029 1072 1092 1116 1143 1156 1210 1258 1303 1335 1357 1366 1380 1402 1407 1419 1426 1433 1436 1442 1449 1537 1596 2840 2864 2868 2876 2951 2953 2960 2975 2989 3019 3025 3031", "poses_and_their_eV_above_it_on_the_structures_mesh": [["N to 1 Ni; O to 1 Ni; Si to 3 Ni; H to 1 Ni", 0.0], ["N to 1 Ni; Si to 3 Ni; H to 1 Ni (×2)", 0.0], ["N to 1 Ni; Si to 3 Ni; H to 1 Ni (×2)", 0.05]], "structure_Å": "C1 0.00 0.00 4.68; H2 0.13 1.09 4.61; H3 -0.68 -0.23 5.51; H4 0.98 -0.45 4.89; C5 -0.57 -0.53 3.37; H6 0.09 -0.25 2.53; C7 -0.78 -2.06 3.35; H8 -0.76 -2.44 4.39; H9 -1.77 -2.28 2.93; N10 0.21 -2.83 2.55; C11 1.59 -2.53 3.00; H12 1.85 -1.49 2.78; H13 2.29 -3.19 2.46; H14 1.68 -2.72 4.09; C15 -0.06 -4.26 2.84; H16 0.04 -4.45 3.93; H17 -1.07 -4.52 2.52; H18 0.66 -4.89 2.31; O19 -1.85 0.11 3.18; Si20 -2.36 0.32 1.62; H21 -3.97 -0.29 1.67; H22 -2.67 2.03 1.61; Ni(s) 0.03 -2.54 0.34; Ni(s) -3.77 -0.43 0.10; Ni(s) -2.46 1.86 0.07; Ni(s) -1.16 -0.42 -0.04"}, "run_times": ["a search for a fragment's poses with the learned potential PET-MAD (86 atoms): 918 s on 16 vCPUs (AMD EPYC).", "relaxations with a learned potential, and not DFT (86 atoms): 41 s on one shared H100.", "rev-vdW-DF2 relaxation of a slab, 6 runs (64 to 86 atoms): 78 to 918 s each on 16 vCPUs (AMD EPYC, Intel Xeon).", "rev-vdW-DF2 single point on a slab, with a search for lower electronic states, 4 runs (64 to 86 atoms): 123 to 580 s each on 16 vCPUs (AMD EPYC, Intel Xeon).", "r²SCAN+rVV10 single point on a slab, with a search for lower electronic states, 2 runs (64 to 86 atoms): 599 to 859 s each on 16 vCPUs (AMD EPYC).", "optB88-vdW single point on a slab, with a search for lower electronic states, 2 runs (64 to 86 atoms): 268 to 463 s each on 16 vCPUs (Intel Xeon).", "RPBE single point on a slab, with a search for lower electronic states, 2 runs (64 to 86 atoms): 136 to 187 s each on 16 vCPUs (AMD EPYC, Intel Xeon).", "rev-vdW-DF2 force constants of an adsorbate by finite differences in the DFT code, 4 runs (86 atoms): 641 to 1,479 s each on 16 vCPUs (AMD EPYC, Intel Xeon)."]}